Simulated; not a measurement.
{"formula": "Ce6PuCoTl2", "space_group": "Fm-3m", "property": "orbital make-up of the electronic states", "method": {"name": "r²SCAN, with Löwdin's projections of the states", "program": "our DFT code", "known_error": "In our tests on 61 crystals, our DFT code and VASP agreed within 0.05 eV on a centre and 1 point on a share nine times in ten, but another choice of orbitals often changes a share by 10 to 60% of itself, and typically moves a centre by 0.1 eV, or by 0.3 for an early metal's d and 0.7 for a metal's p."}, "notes": ["Our DFT code projects the states on free atoms' orbitals, made orthogonal by Löwdin's method, and our own script averages over energy, so counts and shares are approximate.", "A shell's centre is the mean energy of the middle 80% of its filled states, over all its element's atoms, and its marks are the means around their 10% and 90% points. Its count includes its share of the bonds, so a formally empty shell has one too.", "Energies are from the Fermi level, and states are counted down to −12 eV, or −17 for Ce 5d, Pu 6d, Tl 6s and Tl 6p. A shell may have gaps between its marks, so its centre is a mean and needn't be a level. Weight in a distant band can pull a mark far out, and the centre too.", "In reality the 5f states of Pu are much changed by spin–orbit coupling and by correlation, which are left out, so their figures are only a rough guide.", "Densities of states are of both spins, and are converged to about 5%, except beside narrow peaks and in dips. Those at the Fermi level are averaged over about 0.1 eV, so beside a steep edge they take in its tail.", "The rest of the states lies in shells that aren't named, such as most elements' outer s, or in no orbital, as between the atoms. Most metals' empty p shells aren't projected on, so their neighbours' counts and shares take in part of that weight.", "The d shells of Ce and Pu are wide enough to take in part of the neighbours' states, so their weight in the filled states and at the Fermi level can be too high.", "These states are calculated without spin–orbit coupling, which would split Ce 4f and Tl 6p.", "The remaining notes are on the crystal's structure and ground state.", "r²SCAN leaves the 4f electron of trivalent Ce at the Fermi level, which can make an insulator a metal. A partly filled 4f shell has several states in r²SCAN, and a calculation can end in one that is up to 0.1 eV per atom above the lowest. r²SCAN puts the magnetic metals Cr, Fe and Co too low in energy beside many of their compounds, so one that has been made can seem unstable, most of all where that element is among its competing phases.", "DFT can miss strong correlation in the 5f bands of plutonium, so the real states at the Fermi level may be quite different."], "caution": "The crystal's structure or ground state is in some doubt; see the notes after the results.", "structure": {"cell": {"a": 10.194}, "sites": [["Ce", "24e", 0.2404, 0, 0], ["Pu", "4a", 0, 0, 0], ["Co", "4b", 0.5, 0.5, 0.5], ["Tl", "8c", 0.25, 0.25, 0.25]], "relaxed_in": "r²SCAN", "starting_structure": "a calculated one from the Alexandria database"}, "values": {"filled_shells": {"Ce 5d": {"electrons_per_atom": 2.4, "centre_eV": -1.58, "lower_mark_eV": -4.3, "upper_mark_eV": -0.3}, "Ce 4f": {"electrons_per_atom": 1.1, "centre_eV": -0.73, "lower_mark_eV": -2.0, "upper_mark_eV": -0.1}, "Pu 6d": {"electrons_per_atom": 2.1, "centre_eV": -2.01, "lower_mark_eV": -3.0, "upper_mark_eV": -0.8}, "Pu 5f": {"electrons_per_atom": 6.0, "centre_eV": -0.74, "lower_mark_eV": -1.4, "upper_mark_eV": -0.4}, "Co 3d": {"electrons_per_atom": 7.9, "centre_eV": -2.08, "lower_mark_eV": -2.7, "upper_mark_eV": -1.4}, "Tl 6s": {"electrons_per_atom": 1.4, "centre_eV": -6.23, "lower_mark_eV": -6.5, "upper_mark_eV": -5.5}, "Tl 6p": {"electrons_per_atom": 2.0, "centre_eV": -0.89, "lower_mark_eV": -2.0, "upper_mark_eV": -0.1}}, "states_at_the_fermi_level_per_eV_per_atom": 1.25, "mean_states_per_eV_per_atom_in_ranges_from_the_fermi_level": {"−1.5 to 0 eV": 1.6, "−0.3 to 0 eV": 1.63, "0 to 0.3 eV": 1.13, "0 to 1.5 eV": 4.69}, "shares_at_the_fermi_level_percent": {"Ce 4f": 39, "Ce 5d": 29, "Tl 6p": 19, "Pu 5f": 5, "Pu 6d": 2, "Co 3d": 1, "the rest": 5}, "states_at_the_fermi_level_per_eV_per_atom_of_its_element": {"Ce 5d": 0.6, "Ce 4f": 0.81, "Pu 6d": 0.21, "Pu 5f": 0.61, "Co 3d": 0.12, "Tl 6s": 0.014, "Tl 6p": 1.21}}, "ground_state": {"method": "r²SCAN", "program": "our DFT code", "energy_above_hull_meV_per_atom": 13, "magnetic_order": "antiferromagnetic", "kind_of_order_is_decided_in_this_method": false}, "notes_on_the_results": {"notes": ["Within 1.5 eV of the Fermi level the density of states, per eV and atom and averaged over about 0.1 eV, is highest (9.12) at +0.95 eV. It stays above half of that from +0.68 to +1.43 eV. Within 1.5 eV of the Fermi level it is lowest (0.81) at the lower end of that range.", "The remaining notes are on the crystal's structure and ground state.", "The magnetic order is undecided, since the lowest states are too close to rank with confidence. DFT often gives a metal weak moments that the real one lacks, so this one's may not be real."]}, "run_times": {"this_property": ["Our DFT code, r²SCAN single point with density of states (20 atoms, 100 k-points, 567-point k-mesh for the density of states, spin-polarised): 4.1 min on 16 vCPUs (Intel Xeon)."]}}